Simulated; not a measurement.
{"formula": "CoPdO2", "space_group": "R-3m", "property": "the elastic constants, and the bulk, shear and Young's moduli", "method": {"name": "small strains, starting from the crystal as relaxed in PBE+D3", "program": "our DFT code", "run_in": "PBE+D3", "as_run": ["Our DFT code strained the relaxed crystal, in PBE+D3."], "by_quantity": ["bulk modulus: PBE+D3, Hill's mean"], "in_general": "The cell is strained slightly along each independent direction, its atoms are relaxed, and the elastic constants are read from the stresses, in the ground state's own method and magnetic order. The moduli are Hill's means for a dense polycrystal at 0 K. They say how a perfect crystal gives at first, and nothing of when it yields or breaks. Our DFT code, VASP or ABINIT gives the forces and stresses, and our own scripts fit the constants to them. Outside our DFT code they also relax the atoms, and they correct VASP's stress for its cutoff."}, "notes": ["Our DFT code strained the relaxed crystal, in PBE+D3."], "values": {"bulk_modulus_in_GPa": 215, "shear_modulus_in_GPa": 88, "Young's_modulus_in_GPa": 232}, "structure": {"cell": {"a": 2.836, "c": 17.769}, "sites": [["Co", "3a", 0, 0, 0], ["Pd", "3b", 0, 0, 0.5], ["O", "6c", 0, 0, 0.3875]], "relaxed_in": "PBE+D3", "starting_structure": "a calculated one from the Materials Project"}, "notes_on_the_results": {"notes": ["Elastic constants in GPa (atoms relaxed under strains of about 2%, x along a and y in the plane of a and b): C₁₁ = 321, C₁₂ = 125, C₁₃ = 140, C₃₃ = 540, C₄₄ = 57.8, C₁₄ = −4.9.", "A polycrystal, by Hill's mean: bulk modulus 215 GPa, shear modulus 87.8 GPa, Young's modulus 232 GPa, Poisson's ratio 0.32."]}, "run_times": {"this_calculation": ["Our DFT code, PBE+D3 relaxation in a fixed cell for the elastic constants, 4 runs (4 atoms, 26×26×26 k-mesh): from 48 s (3 steps) to 82 s (5 steps) on 16 vCPUs (AMD EPYC), summing to 4.2 min."]}}